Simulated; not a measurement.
{"formula": "Mg4VO5", "space_group": "I4/m", "property": "relaxed structure and formation energy", "method": {"name": "r²SCAN+U (U = 1 eV on V)", "program": "dft", "known_error": "On oxides and halides with a U in our tests, it missed measured formation enthalpies by 0.03 eV per atom and volumes by 1% on average. Its competing phases and elements may have used any of our builds. Put on one zero, their energies agreed within 0.13 meV per atom in nine of ten, but about one magnetic run in fifty ended in another state."}, "notes": ["A learned potential took the relaxation's first steps, and DFT finished it. No distortion of lower symmetry was looked for, except any that an order of spins or orbitals brings, so the crystal may be unstable against one.", "The hull is built from a list of measured and predicted phases of these elements, in the same method. Most of those were relaxed by a learned potential and then loosely by DFT, which in a few left the potential's cell as it was.", "The energies of the metals with a U, and of O₂, F₂ and Cl₂, each have a shift that is fitted to measured formation enthalpies.", "A label such as O1 counts that element's sites, in the structure's order.", "The formation energy is relative to hcp Mg, V's fitted energy and O₂'s fitted energy.", "Our list of phases has no other structure of this formula, so none was compared.", "A non-collinear magnetic order, of which none was calculated, may be lower.", "Its gap is called direct or indirect in the zone of the magnetic cell, which is 4 times as large as the crystal's primitive cell and folds its bands.", "In our tests on oxides, the gap in r²SCAN with a U missed measured ones by 0.5 eV on average, and was about as often too wide as too narrow.", "r²SCAN+U can choose the wrong magnetic order, or give one to a crystal that really has none."], "caution": "Some of these results are doubtful; see the notes after them.", "structure": {"cell": {"a": 6.692, "c": 4.237}, "sites": [["Mg", "8h", 0.1995, 0.3988, 0], ["V", "2a", 0, 0, 0], ["O", "2b", 0, 0, 0.5], ["O", "8h", 0.1035, 0.6944, 0]], "relaxed_in": "r²SCAN+U (U = 1 eV on V)", "before_relaxation": {"source": "a calculated one from the Alexandria database", "space_group": "I4/m", "cell": {"a": 6.775, "c": 4.307}, "sites": [["Mg", "8h", 0.1994, 0.3988, 0], ["V", "2a", 0, 0, 0], ["O", "2b", 0, 0, 0.5], ["O", "8h", 0.1039, 0.6939, 0]]}}, "values": {"formation_energy_eV_per_atom": -2.853, "energy_above_hull_meV_per_atom": 12, "band_gap_eV": 2.55, "gap_is_direct": true, "least_direct_gap_eV": 2.55, "density_g_per_cm3": 3.99, "volume_Å3_per_atom": 9.49, "magnetic_order": "antiferromagnetic", "kind_of_order_is_decided_in_this_method": true, "net_moment_μB_per_formula_unit": 0.0, "dimensions_of_bonding": 3, "is_polar": false, "nearest_neighbours_Å": {"Mg–O": 2.08, "V–O": 2.12}, "neighbours": {"Mg": "6 O (1 at 2.08, 1 at 2.10 and 4 at 2.12 Å) [MgO₆ octahedron]", "V": "6 O (2 at 2.12 and 4 at 2.16 Å) [VO₆ octahedron]", "O1": "2 V at 2.12 Å and 4 Mg at 2.12 Å", "O2": "5 Mg (1 at 2.08, 1 at 2.10 and 3 at 2.12 Å) and 1 V at 2.16 Å"}, "shortest_distances_of_other_pairs_Å": {"Mg–V": 2.98, "Mg–Mg": 2.99}, "lowest_mixture_of_other_formulas": [{"formula": "MgO", "space_group": "Fm-3m", "share_of_atoms": 0.733, "formation_energy_eV_per_atom": -3.047, "structure_is_from": "the Materials Project"}, {"formula": "MgV2O4", "space_group": "I4_1/a", "share_of_atoms": 0.233, "formation_energy_eV_per_atom": -2.7, "structure_is_from": "the Materials Project"}, {"formula": "V", "share_of_atoms": 0.033}], "energy_above_that_mixture_meV_per_atom": 12}, "notes_on_the_results": {"notes": ["Through its 6 O, Mg shares edges with 9 Mg and 3 V, and corners with 5 Mg (Mg–O–Mg 177 to 180°) and 1 V. Through its 6 O, V shares edges with 12 Mg, and corners with 4 Mg and 2 V (V–O–V 180°).", "The relaxed crystal is itself among the listed phases, one from Alexandria.", "The lowest calculated mixture of competing phases rests on the fitted energy of V, with which that metal's compounds are usually off by 0.1 eV for each of its atoms, and seldom by over 0.3. Alloys and other metal-rich compounds of V are left out in r²SCAN+U, and one of them might lower the mixture.", "Occupations of the d shells' natural orbitals, out of 1 for each spin, with U = 1 eV on V: V, majority 0.99 × 3, 0.16, 0.15 and minority 0.13 × 2, 0.06 × 2, 0.05."]}, "run_times": {"relaxation_and_ground_state": ["The learned potential PET-OMat, first guess at the structure, which DFT may not use (10 atoms): 7 s on 4 vCPUs (Intel Xeon).", "r²SCAN+U single point, 8 runs: from 5 s (10 atoms, 96 k-points, light settings) to 14 s (10 atoms, 384 k-points, spin-polarised) on 4 vCPUs (AMD EPYC), summing to 64 s.", "r²SCAN+U single point, 5 runs (spin-polarised): from 7 s (40 atoms, 3×3×3 k-mesh, light settings) to 15 s (20 atoms, 192 k-points) on 16 vCPUs (AMD EPYC), summing to 52 s.", "r²SCAN+U relaxation (10 atoms, 96 k-points, spin-polarised, 5 steps): 12 s on 4 vCPUs (AMD EPYC).", "r²SCAN+U relaxation, 2 runs (spin-polarised): 8 s (40 atoms, 3×3×3 k-mesh, 4 steps) and 13 s (20 atoms, 60 k-points, 5 steps) on 16 vCPUs (AMD EPYC).", "r²SCAN+U single point with band energies, 2 runs (40 atoms, 96 k-points, spin-polarised): 15 s (bands at 9 k-points) and 20 s (bands at 44 k-points) on 16 vCPUs (AMD EPYC).", "Together these used 34 vCPU-minutes."]}}